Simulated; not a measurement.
{"formula": "IrZn4Ga", "space_group": "C2/c", "property": "Bader charges", "method": {"name": "r²SCAN, with Bader's analysis of the density", "program": "our DFT code", "known_error": "In our tests on over 100 crystals, our DFT code's and VASP's mean charges of an element differed by 0.01 e in the median, and by about 0.3 e at most, in perchlorates, where our DFT code's match a calculation with all the electrons."}, "notes": ["Sites are numbered by element in the order of the structure's list, and are given only where an element's atoms differ by 0.05 e or more.", "A Bader charge is not an oxidation state: in a salt it's usually smaller, and in an alloy it also counts how the atoms share the space.", "Our own script averages the atoms' charges, and gives any maximum of the density on a bond between two like atoms of a non-metal or metalloid to those atoms.", "Electrons between the atoms, as in an electride, count as an atom's unless the density has a maximum there.", "The values leave out spin–orbit coupling."], "structure": {"cell": {"a": 5.001, "b": 14.301, "c": 4.859, "beta": 92.99}, "sites": [["Ir", "4e", 0, 0.1396, 0.25], ["Zn", "8f", 0.2371, 0.0253, 0.6146], ["Zn", "8f", 0.2473, 0.198, 0.7588], ["Ga", "4e", 0, 0.6314, 0.25]], "relaxed_in": "r²SCAN", "starting_structure": "a calculated one from the Alexandria database"}, "values": {"mean_charges_e": {"Ir": -1.17, "Zn": 0.22, "Ga": 0.29}, "charges_of_unlike_sites_e": {"Zn1": 0.17, "Zn2": 0.27}, "mean_basin_volumes_Å3": {"Ir": 20.7, "Zn": 13.1, "Ga": 13.8}}, "ground_state": {"method": "r²SCAN", "program": "our DFT code", "energy_above_hull_meV_per_atom": 100, "magnetic_order": "none"}, "run_times": {"this_property": ["Our DFT code, r²SCAN single point with Bader charges (12 atoms, 525 k-points): 39 s on 16 vCPUs (Intel Xeon)."]}}